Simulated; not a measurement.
{"series": "Responses to fields and strains: Al0.75Sc0.25N with n La on cation sites, in a cell of 48 formula units, as a film at +3% strain", "what_changes": "the number n", "about": "These values are gathered from the members' own records, and the series may have further members that aren't given here. A pair of members is compared in the methods that have both. The methods disagree on it if two put it in opposite orders, each by more than any stated margin, and it's otherwise too close to tell if one is within that margin. Signs are counted likewise. A percentage is null where the mean size is within the margin. Agreement between methods doesn't show that they're right.", "quantities": [{"quantity": "the wurtzite phase's static permittivity along c", "methods_and_checks": ["DFT, for one domain at 0 K, from structures that the learned potential PET-MAD proposed. Each functional has its own relaxations. Against measurements, the static permittivity of stress-free cells in r²SCAN+rVV10 had errors of −35 to +15% (9 values) in AlN and its alloys."], "members": [{"member": "n = 0 (Al36Sc12N48)", "r²SCAN+rVV10": 14.26, "r²SCAN": 14.21, "PBEsol": 15.72, "LDA": 15.54}, {"member": "n = 4 (Al32Sc12La4N48)", "r²SCAN+rVV10": 17.1, "r²SCAN": 17.09, "PBEsol": 18.91, "LDA": 18.78}, {"member": "n = 8 (Al28Sc12La8N48)", "r²SCAN+rVV10": 17.34, "r²SCAN": 17.42, "PBEsol": 19.05, "LDA": 18.99}], "agreement": {"margin": 0.05, "all methods": {"on_each_member's_sign": {"agree": 3, "disagree": 0}, "on_each_pair's_order": {"agree": 3, "disagree": 0}}, "r²SCAN against r²SCAN+rVV10": {"on_each_member's_sign": {"agree": 3, "disagree": 0}, "on_each_pair's_order": {"agree": 3, "disagree": 0}, "mean_difference": 0.00667, "mean_absolute_difference_as_percent_of_the_mean_size": 0.3, "mean_absolute_difference_in_changes_between_members_as_percent_of_their_mean_size": 4.2}, "PBEsol against r²SCAN+rVV10": {"on_each_member's_sign": {"agree": 3, "disagree": 0}, "on_each_pair's_order": {"agree": 3, "disagree": 0}, "mean_difference": 1.66, "mean_absolute_difference_as_percent_of_the_mean_size": 10.2, "mean_absolute_difference_in_changes_between_members_as_percent_of_their_mean_size": 11.4}, "LDA against r²SCAN+rVV10": {"on_each_member's_sign": {"agree": 3, "disagree": 0}, "on_each_pair's_order": {"agree": 3, "disagree": 0}, "mean_difference": 1.54, "mean_absolute_difference_as_percent_of_the_mean_size": 9.5, "mean_absolute_difference_in_changes_between_members_as_percent_of_their_mean_size": 13.0}}}, {"quantity": "the wurtzite phase's e33, in C/m²", "methods_and_checks": ["DFT, for one domain at 0 K, from structures that the learned potential PET-MAD proposed. Each functional has its own relaxations. Against measurements, the constants e of stress-free cells in r²SCAN+rVV10 had errors of −13 to +24% (14 values) in AlN and its alloys."], "members": [{"member": "n = 0 (Al36Sc12N48)", "r²SCAN+rVV10": 3.21, "r²SCAN": 3.11, "PBEsol": 3.52, "LDA": 3.68}, {"member": "n = 4 (Al32Sc12La4N48)", "r²SCAN+rVV10": 3.12, "r²SCAN": 3.03, "PBEsol": 3.42, "LDA": 3.57}, {"member": "n = 8 (Al28Sc12La8N48)", "r²SCAN+rVV10": 2.59, "r²SCAN": 2.49, "PBEsol": 2.97, "LDA": 3.17}], "agreement": {"margin": 0.015, "all methods": {"on_each_member's_sign": {"agree": 3, "disagree": 0}, "on_each_pair's_order": {"agree": 3, "disagree": 0}}, "r²SCAN against r²SCAN+rVV10": {"on_each_member's_sign": {"agree": 3, "disagree": 0}, "on_each_pair's_order": {"agree": 3, "disagree": 0}, "mean_difference": -0.0967, "mean_absolute_difference_as_percent_of_the_mean_size": 3.3, "mean_absolute_difference_in_changes_between_members_as_percent_of_their_mean_size": 1.6}, "PBEsol against r²SCAN+rVV10": {"on_each_member's_sign": {"agree": 3, "disagree": 0}, "on_each_pair's_order": {"agree": 3, "disagree": 0}, "mean_difference": 0.33, "mean_absolute_difference_as_percent_of_the_mean_size": 11.1, "mean_absolute_difference_in_changes_between_members_as_percent_of_their_mean_size": 12.9}, "LDA against r²SCAN+rVV10": {"on_each_member's_sign": {"agree": 3, "disagree": 0}, "on_each_pair's_order": {"agree": 3, "disagree": 0}, "mean_difference": 0.5, "mean_absolute_difference_as_percent_of_the_mean_size": 16.8, "mean_absolute_difference_in_changes_between_members_as_percent_of_their_mean_size": 21.0}}}, {"quantity": "the wurtzite phase's d33 with its plane clamped, in pm/V", "methods_and_checks": ["DFT, for one domain at 0 K, from structures that the learned potential PET-MAD proposed. Each functional has its own relaxations. Against measurements, the constants d of stress-free cells in r²SCAN+rVV10 had errors of −22 to +28% (9 values) in AlN and its alloys."], "members": [{"member": "n = 0 (Al36Sc12N48)", "r²SCAN+rVV10": 18.36, "r²SCAN": 17.44, "PBEsol": 24.11, "LDA": 24.9}, {"member": "n = 4 (Al32Sc12La4N48)", "r²SCAN+rVV10": 17.59, "r²SCAN": 16.92, "PBEsol": 22.27, "LDA": 22.42}, {"member": "n = 8 (Al28Sc12La8N48)", "r²SCAN+rVV10": 14.71, "r²SCAN": 13.97, "PBEsol": 19.89, "LDA": 20.81}], "agreement": {"margin": 0.05, "all methods": {"on_each_member's_sign": {"agree": 3, "disagree": 0}, "on_each_pair's_order": {"agree": 3, "disagree": 0}}, "r²SCAN against r²SCAN+rVV10": {"on_each_member's_sign": {"agree": 3, "disagree": 0}, "on_each_pair's_order": {"agree": 3, "disagree": 0}, "mean_difference": -0.777, "mean_absolute_difference_as_percent_of_the_mean_size": 4.6, "mean_absolute_difference_in_changes_between_members_as_percent_of_their_mean_size": 6.8}, "PBEsol against r²SCAN+rVV10": {"on_each_member's_sign": {"agree": 3, "disagree": 0}, "on_each_pair's_order": {"agree": 3, "disagree": 0}, "mean_difference": 5.2, "mean_absolute_difference_as_percent_of_the_mean_size": 30.8, "mean_absolute_difference_in_changes_between_members_as_percent_of_their_mean_size": 29.3}, "LDA against r²SCAN+rVV10": {"on_each_member's_sign": {"agree": 3, "disagree": 0}, "on_each_pair's_order": {"agree": 3, "disagree": 0}, "mean_difference": 5.82, "mean_absolute_difference_as_percent_of_the_mean_size": 34.5, "mean_absolute_difference_in_changes_between_members_as_percent_of_their_mean_size": 46.8}}}, {"quantity": "the wurtzite phase's thickness coupling kt², in %", "methods_and_checks": ["DFT, for one domain at 0 K, from structures that the learned potential PET-MAD proposed. Each functional has its own relaxations. Against measurements, the coupling of stress-free cells in r²SCAN+rVV10 had errors of −4 to +94% (7 values) in AlN and its alloys."], "members": [{"member": "n = 0 (Al36Sc12N48)", "r²SCAN+rVV10": 31.8, "r²SCAN": 30.1, "PBEsol": 37.9, "LDA": 40.0}, {"member": "n = 4 (Al32Sc12La4N48)", "r²SCAN+rVV10": 26.6, "r²SCAN": 25.3, "PBEsol": 31.3, "LDA": 32.5}, {"member": "n = 8 (Al28Sc12La8N48)", "r²SCAN+rVV10": 19.9, "r²SCAN": 18.4, "PBEsol": 26.0, "LDA": 28.2}], "agreement": {"margin": 0.15, "all methods": {"on_each_member's_sign": {"agree": 3, "disagree": 0}, "on_each_pair's_order": {"agree": 3, "disagree": 0}}, "r²SCAN against r²SCAN+rVV10": {"on_each_member's_sign": {"agree": 3, "disagree": 0}, "on_each_pair's_order": {"agree": 3, "disagree": 0}, "mean_difference": -1.5, "mean_absolute_difference_as_percent_of_the_mean_size": 5.7, "mean_absolute_difference_in_changes_between_members_as_percent_of_their_mean_size": 3.4}, "PBEsol against r²SCAN+rVV10": {"on_each_member's_sign": {"agree": 3, "disagree": 0}, "on_each_pair's_order": {"agree": 3, "disagree": 0}, "mean_difference": 5.63, "mean_absolute_difference_as_percent_of_the_mean_size": 21.6, "mean_absolute_difference_in_changes_between_members_as_percent_of_their_mean_size": 11.8}, "LDA against r²SCAN+rVV10": {"on_each_member's_sign": {"agree": 3, "disagree": 0}, "on_each_pair's_order": {"agree": 3, "disagree": 0}, "mean_difference": 7.47, "mean_absolute_difference_as_percent_of_the_mean_size": 28.6, "mean_absolute_difference_in_changes_between_members_as_percent_of_their_mean_size": 20.2}}}, {"quantity": "the wurtzite phase's C33, in GPa", "methods_and_checks": ["DFT, for one domain at 0 K, from structures that the learned potential PET-MAD proposed. Each functional has its own relaxations. Against measurements, the stiffness of stress-free cells in r²SCAN+rVV10 had errors of −16 to +14% (19 values) in AlN and its alloys."], "members": [{"member": "n = 0 (Al36Sc12N48)", "r²SCAN+rVV10": 175.0, "r²SCAN": 178.0, "PBEsol": 146.0, "LDA": 148.0}, {"member": "n = 4 (Al32Sc12La4N48)", "r²SCAN+rVV10": 178.0, "r²SCAN": 179.0, "PBEsol": 154.0, "LDA": 159.0}, {"member": "n = 8 (Al28Sc12La8N48)", "r²SCAN+rVV10": 176.0, "r²SCAN": 178.0, "PBEsol": 149.0, "LDA": 152.0}], "agreement": {"margin": 1.5, "all methods": {"on_each_member's_sign": {"agree": 3, "disagree": 0}, "on_each_pair's_order": {"agree": 0, "disagree": 0, "too_close_to_tell": 3}}, "r²SCAN against r²SCAN+rVV10": {"on_each_member's_sign": {"agree": 3, "disagree": 0}, "on_each_pair's_order": {"agree": 0, "disagree": 0, "too_close_to_tell": 3}, "mean_difference": 2.0, "mean_absolute_difference_as_percent_of_the_mean_size": 1.1, "mean_absolute_difference_in_changes_between_members_as_percent_of_their_mean_size": 66.7}, "PBEsol against r²SCAN+rVV10": {"on_each_member's_sign": {"agree": 3, "disagree": 0}, "on_each_pair's_order": {"agree": 2, "disagree": 0, "too_close_to_tell": 1}, "mean_difference": -26.7, "mean_absolute_difference_as_percent_of_the_mean_size": 15.1, "mean_absolute_difference_in_changes_between_members_as_percent_of_their_mean_size": 166.7}, "LDA against r²SCAN+rVV10": {"on_each_member's_sign": {"agree": 3, "disagree": 0}, "on_each_pair's_order": {"agree": 2, "disagree": 0, "too_close_to_tell": 1}, "mean_difference": -23.3, "mean_absolute_difference_as_percent_of_the_mean_size": 13.2, "mean_absolute_difference_in_changes_between_members_as_percent_of_their_mean_size": 266.7}}}]}